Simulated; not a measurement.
{"formula": "SrCaIrSi", "space_group": "R3m", "property": "Mössbauer parameters", "of": {"nucleus": "193Ir"}, "method": {"name": "r²SCAN+rVV10", "program": "dft", "known_error": "These runs use's own PAW data, which differ from the ground state's."}, "notes": ["Spin–orbit coupling is left out, which can move the gradients at and beside Ir. In our tests it moved some heavy elements' by next to nothing, and Bi's in Bi₂Se₃ by over half."], "structure": {"cell": {"a": 4.104, "c": 23.994}, "sites": [["Sr", "3a", 0, 0, 0], ["Ca", "3a", 0, 0, 0.1731], ["Ir", "3a", 0, 0, 0.4244], ["Si", "3a", 0, 0, 0.7585]], "relaxed_in": "r²SCAN+rVV10", "starting_structure": "a calculated one from the Alexandria database"}, "values": {"sites": {"Ir": {"isomer_shift_mm_per_s": 1.39, "quadrupole_splitting_mm_per_s": 2.83, "Vzz_1e21_V_per_m2": 18.4, "asymmetry": 0, "Vzz_axis": "along c"}}}, "ground_state": {"method": "r²SCAN+rVV10", "program": "dft", "energy_above_hull_meV_per_atom": 56, "magnetic_order": "none"}, "notes_on_the_results": {"notes": ["The parameters are for atoms at rest. Velocities are for the γ ray of 73 keV. The splitting has the sign of eQVzz, for the ground level's tabulated quadrupole moment Q of +751 mb (Stone, IAEA, INDC(NDS)-0833, 2021).", "By Löwdin's projections in the DFT code, Ir's d orbitals hold 8.20 electrons, and dxy + dx²−y² − (dxz + dyz)/2 − dz² is −0.15, with z along the axis of Vzz. These counts move charge from anions to cations, so they compare only between sites with like neighbours, and to about 0.03 electron. A positive imbalance makes Vzz more positive, but uneven p orbitals, which aren't counted, often outweigh it.", "The isomer shift is against Ir metal, from the density at the nucleus by a straight line that is fitted to the measured shifts of 7 sites. So few sites make the known error itself unsure, and five of them are complex ions, which we calculated in salts of our own choice."]}, "run_times": {"this_property": ["r²SCAN+rVV10 single point with electric field gradients (4 atoms, 10,584 k-points): 2.1 min on 4 vCPUs (Intel Xeon).", "r²SCAN+rVV10 single point with electric field gradients on a coarser k-mesh as a check (4 atoms, 4,000 k-points): 1.9 min on 4 vCPUs (Intel Xeon).", "r²SCAN+rVV10 single point (4 atoms, 2,048 k-points): 44 s on 4 vCPUs (Intel Xeon).", "Together these used 19 vCPU-minutes."]}}